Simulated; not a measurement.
{"material": "amorphous SiO₂/largely crystalline HfO₂ with an oxide layer of 75% Sr and 25% Ge", "family": "dipole layers between amorphous silica and largely crystalline hafnia", "design": {"dopant": "Ge", "codopant": "Sr", "share": 75}, "added_cations_1e14_per_cm2": {"Ge": 1.81, "Sr": 5.44}, "method": "Learned potentials made this structure. NEP89 quenched the two films, and PET-MAD relaxed them, and then, with every mass set to 25 u, melted the middle of the stack at 5000 K, held it at 3200 K for 4.5 ps, cooled it to 1400 K in 9 ps and then to 100 K, and relaxed it. r²SCAN at 500 eV (PAW, Γ point, dipole correction) then relaxed it for up to 12 steps, towards 0.12 eV/Å. Atoms tagged 0 stayed where the potentials put them, and those tagged 2 moved as one body. The undoped stacks' and crystalline oxides' values were calculated beforehand in the DFT code, with the same PAW files. A threshold shift is the vacuum step of a blank, which is the same stack with a layer of HfO₂, less this stack's.", "check_against_measurements": "This method missed its check: for six elements, differences between mean shifts were 0.32 V off, where 0.25 was allowed and predicting no change gives 0.44. That supports a large change's direction, and not its size. The other quantities are unchecked. No measured shift was compared for Ge. Measured with Sr alone, in other stacks: the most negative of five caps of unknown dose (Kirsch et al., Applied Physics Letters, 2008), whose shifts were 0.25 to 0.6 V in size (Sivasubramani et al., VLSI Symposium 2007).", "limits": "There is no silicon channel, gate metal or fixed charge, and the layer was put at the interface by hand. The potentials have no explicit long-range electrostatics. PET-MAD's energies favour large dipoles more than r²SCAN's do, so it probably exaggerates differences between layers. The slab's free faces can set its gap. The melt's height is fixed by an assumed volume for each oxide, which the added thickness mostly repeats.", "note": "This is one small glass. Its step scatters from glass to glass by 0.6 to 1.2 V, depending on the layer, so only the mean of many is a prediction. A state's shares are as the DFT code divides it among the atoms, and another division would give other shares.", "zero_of_the_shifts": "The blank only adds HfO₂ to HfO₂, which should shift nothing, yet its vacuum step lies 0.26 ± 0.05 V from that of the stack with no layer, for an unknown cause. So the zero of these shifts is unsure by about that much, and those from the blank were mostly more negative than the measured ones.", "threshold_shift_of_all_cells_V": {"mean": -0.923, "standard_error": 0.083, "cells": 128, "mean_from_the_stack_with_no_layer": -0.659}, "r2SCAN": {"vacuum_step_hafnia_less_silica_eV": -1.273, "slab_gap_eV": 3.875, "highest_filled_state_shares": {"Si": 0.0, "O": 0.95, "Hf": 0.01, "Sr": 0.01, "Ge": 0.02}, "lowest_empty_state_shares": {"Si": 0.0, "O": 0.39, "Hf": 0.61, "Sr": 0.0, "Ge": 0.0}, "threshold_shift_V": -0.421, "largest_force_left_eV_per_angstrom": 0.101, "dopants": {"Ge": {"effective_coordination_number": 3.9, "oxygen_bond_angstrom": 1.76, "share_of_its_oxygens_on_Si": 0.5, "share_of_its_oxygens_on_Hf": 0.25}, "Sr": {"effective_coordination_number": 5.3, "oxygen_bond_angstrom": 2.569, "share_of_its_oxygens_on_Si": 0.56, "share_of_its_oxygens_on_Hf": 0.52}}, "Si_O_Si_bridges": 41, "oxygens_on_one_Si": 14, "O_O_bonds": 0}, "structure_from_the_learned_potentials": {"cell_angstrom": [10.5, 10.5, 29.0], "elements": "Si O O O O O Si O O O O O Si Si O Si O O O Si O O O Si O Si Si Si O O Si Si O Si Si Si O O O Si Si O Si O O Si O O O O O Si O Si O O O O Si O Si O Si O O O O O O O O O O O O O O O Hf Hf O O O O O Hf Hf Hf Hf O O O O O O O Hf O Hf Hf O Hf O Hf Hf O O O O O Hf O O O O O O Hf O O O Hf O O Hf Hf O Hf O O Hf O Hf Hf O Hf O O O O O O Hf Hf O O Sr Ge Sr Ge O Sr O O O Sr Sr O Sr O O O", "tags": "110111110011111110000100100001110110001000001000001010101010001011100111111222121221212111212211212222212221112112122112121111122212212211122211111111111111111111", "positions_angstrom": [[0.094, 2.141, 11.717], [1.404, 3.864, 14.3], [5.498, 1.942, 7.719], [5.946, 10.151, 11.156], [9.781, 1.293, 12.793], [2.784, 6.144, 10.677], [1.9, 6.23, 9.315], [0.013, 3.742, 12.065], [8.62, 5.064, 6.62], [3.021, 6.167, 7.926], [3.756, 3.201, 12.746], [6.672, 7.635, 11.728], [5.662, 8.551, 10.834], [5.342, 3.458, 12.484], [3.835, 6.975, 13.298], [0.13, 7.485, 12.499], [9.904, 7.251, 11.054], [2.45, 4.68, 5.717], [6.457, 4.384, 7.948], [3.416, 8.642, 6.181], [3.221, 0.674, 7.359], [8.488, 6.042, 8.978], [1.993, 8.897, 6.976], [6.089, 3.212, 6.897], [9.382, 3.897, 14.471], [8.752, 9.887, 7.242], [2.376, 6.126, 6.411], [6.188, 8.374, 7.732], [5.011, 3.895, 5.894], [4.076, 1.311, 9.788], [3.143, 7.213, 11.888], [4.938, 0.949, 11.127], [9.232, 0.253, 5.942], [9.512, 5.89, 10.224], [0.109, 4.436, 13.527], [0.744, 7.982, 7.503], [3.233, 3.182, 7.712], [9.786, 8.64, 7.414], [1.176, 7.665, 9.031], [7.53, 5.58, 7.736], [8.826, 3.444, 6.521], [0.48, 1.343, 7.56], [0.002, 1.269, 6.0], [3.533, 9.895, 5.15], [0.493, 5.332, 9.631], [3.462, 3.5, 6.113], [7.404, 2.807, 6.049], [4.726, 8.61, 7.114], [8.807, 0.345, 8.561], [3.287, 2.171, 5.206], [9.877, 8.534, 13.419], [3.953, 1.818, 8.261], [1.679, 1.805, 11.829], [2.821, 0.724, 5.753], [5.674, 4.86, 11.733], [9.991, 2.781, 5.593], [5.856, 2.218, 11.523], [9.069, 2.975, 8.063], [6.668, 10.059, 16.028], [6.768, 6.92, 7.313], [9.789, 1.638, 8.62], [0.836, 6.633, 6.573], [2.864, 1.837, 12.905], [7.237, 9.408, 7.068], [4.097, 8.31, 11.084], [10.202, 1.878, 10.153], [8.452, 5.216, 11.326], [3.229, 7.18, 5.5], [1.272, 0.677, 5.239], [1.693, 7.949, 12.243], [6.073, 3.299, 13.918], [6.112, 8.42, 9.316], [1.688, 8.861, 16.058], [6.256, 0.459, 17.404], [8.885, 1.867, 20.141], [10.034, 5.373, 23.801], [1.977, 5.379, 23.84], [7.545, 3.63, 22.032], [2.298, 1.862, 18.395], [0.829, 0.123, 23.42], [7.328, 5.582, 16.392], [10.071, 3.622, 21.843], [1.978, 8.872, 23.84], [6.567, 6.806, 18.88], [4.778, 5.385, 23.782], [10.163, 0.191, 19.621], [3.409, 8.877, 22.305], [10.226, 3.698, 19.773], [2.333, 9.04, 17.862], [6.095, 9.084, 19.683], [4.78, 1.884, 23.783], [0.958, 0.308, 18.007], [10.071, 7.124, 21.844], [4.82, 7.129, 21.823], [1.544, 2.913, 16.839], [3.938, 3.035, 18.029], [8.662, 5.38, 22.328], [9.13, 7.111, 18.168], [8.661, 1.88, 22.327], [0.829, 7.125, 23.422], [7.547, 7.132, 22.032], [6.07, 0.133, 23.415], [4.779, 8.882, 23.779], [7.529, 4.135, 15.062], [0.83, 3.624, 23.422], [2.291, 0.125, 22.022], [4.819, 3.628, 21.827], [3.536, 0.221, 18.031], [6.576, 3.965, 18.893], [4.036, 5.402, 20.088], [6.071, 3.631, 23.415], [9.073, 3.601, 18.134], [8.659, 0.104, 18.294], [7.219, 5.382, 23.845], [3.587, 8.947, 20.184], [2.293, 3.628, 22.025], [10.034, 8.881, 23.799], [7.696, 8.668, 18.578], [6.099, 1.709, 19.727], [1.981, 1.874, 23.84], [0.901, 5.298, 19.599], [6.071, 7.132, 23.412], [9.02, 8.869, 20.202], [3.853, 7.648, 17.844], [4.733, 7.284, 19.607], [7.858, 5.346, 18.288], [0.967, 5.74, 16.391], [3.41, 1.877, 22.308], [7.222, 1.884, 23.85], [7.543, 0.134, 22.033], [4.832, 3.527, 19.69], [7.219, 8.884, 23.846], [3.409, 5.38, 22.307], [4.847, 0.144, 19.632], [2.29, 7.127, 22.02], [8.661, 8.883, 22.326], [0.946, 8.567, 19.248], [3.552, 1.824, 20.213], [8.861, 5.372, 20.21], [4.818, 0.13, 21.826], [10.039, 1.874, 23.796], [10.069, 0.121, 21.841], [10.388, 6.977, 19.779], [7.532, 1.965, 18.315], [2.54, 1.305, 14.379], [0.894, 2.06, 19.81], [10.078, 7.475, 15.737], [2.003, 4.459, 15.948], [3.14, 9.383, 14.166], [7.036, 5.914, 12.14], [3.713, 4.632, 15.759], [0.09, 1.505, 15.265], [7.186, 5.879, 13.851], [5.313, 9.773, 15.168], [7.884, 0.205, 15.175], [4.674, 2.239, 15.843], [8.109, 10.112, 12.909], [3.887, 0.642, 12.323], [5.056, 6.711, 15.598], [7.134, 2.785, 16.462], [0.127, 6.058, 13.354], [7.222, 8.61, 16.632]]}, "structure_after_r2SCAN": {"cell_angstrom": [10.5, 10.5, 29.0], "elements": "Si O O O O O Si O O O O O Si Si O Si O O O Si O O O Si O Si Si Si O O Si Si O Si Si Si O O O Si Si O Si O O Si O O O O O Si O Si O O O O Si O Si O Si O O O O O O O O O O O O O O O Hf Hf O O O O O Hf Hf Hf Hf O O O O O O O Hf O Hf Hf O Hf O Hf Hf O O O O O Hf O O O O O O Hf O O O Hf O O Hf Hf O Hf O O Hf O Hf Hf O Hf O O O O O O Hf Hf O O Sr Ge Sr Ge O Sr O O O Sr Sr O Sr O O O", "tags": "110111110011111110000100100001110110001000001000001010101010001011100111111222121221212111212211212222212221112112122112121111122212212211122211111111111111111111", "positions_angstrom": [[0.206, 2.214, 11.657], [1.571, 4.011, 14.093], [5.498, 1.942, 7.719], [6.017, 10.231, 11.092], [9.942, 1.381, 12.775], [2.824, 6.202, 10.652], [1.931, 6.257, 9.298], [0.09, 3.822, 11.938], [8.62, 5.064, 6.62], [3.021, 6.167, 7.926], [3.866, 3.31, 12.62], [6.73, 7.74, 11.696], [5.704, 8.635, 10.811], [5.444, 3.562, 12.326], [3.862, 7.08, 13.24], [0.179, 7.592, 12.372], [9.931, 7.338, 10.942], [2.45, 4.68, 5.717], [6.457, 4.384, 7.948], [3.416, 8.642, 6.181], [3.221, 0.674, 7.359], [8.499, 6.058, 8.956], [1.993, 8.897, 6.976], [6.089, 3.212, 6.897], [9.528, 4.016, 14.362], [8.752, 9.887, 7.242], [2.376, 6.126, 6.411], [6.188, 8.374, 7.732], [5.011, 3.895, 5.894], [4.076, 1.308, 9.774], [3.174, 7.306, 11.831], [5.013, 1.027, 11.071], [9.232, 0.253, 5.942], [9.555, 5.938, 10.176], [0.23, 4.541, 13.386], [0.744, 7.982, 7.503], [3.233, 3.182, 7.712], [9.786, 8.64, 7.414], [1.209, 7.691, 9.021], [7.53, 5.58, 7.736], [8.826, 3.444, 6.521], [0.48, 1.343, 7.56], [0.002, 1.269, 6.0], [3.533, 9.895, 5.15], [0.525, 5.362, 9.587], [3.462, 3.5, 6.113], [7.404, 2.807, 6.049], [4.726, 8.61, 7.114], [8.807, 0.345, 8.561], [3.287, 2.171, 5.206], [9.911, 8.622, 13.297], [3.953, 1.818, 8.261], [1.799, 1.914, 11.706], [2.821, 0.724, 5.753], [5.735, 4.976, 11.576], [9.991, 2.781, 5.593], [5.936, 2.32, 11.354], [9.069, 2.975, 8.063], [6.796, 10.242, 15.819], [6.768, 6.92, 7.313], [9.789, 1.638, 8.62], [0.836, 6.633, 6.573], [2.951, 1.967, 12.819], [7.237, 9.408, 7.068], [4.137, 8.406, 11.042], [10.231, 1.876, 10.136], [8.522, 5.282, 11.306], [3.229, 7.18, 5.5], [1.272, 0.677, 5.239], [1.734, 8.074, 12.124], [6.227, 3.4, 13.722], [6.145, 8.438, 9.304], [1.741, 9.023, 15.902], [6.366, 0.615, 17.2], [8.942, 2.045, 19.925], [10.079, 5.556, 23.581], [2.022, 5.562, 23.62], [7.59, 3.814, 21.812], [2.38, 2.027, 18.196], [0.874, 0.306, 23.201], [7.456, 5.718, 16.202], [10.116, 3.805, 21.624], [2.023, 9.055, 23.62], [6.619, 6.98, 18.637], [4.824, 5.568, 23.562], [10.224, 0.376, 19.414], [3.454, 9.06, 22.086], [10.306, 3.884, 19.563], [2.41, 9.212, 17.691], [6.156, 9.255, 19.462], [4.825, 2.067, 23.564], [1.036, 0.478, 17.814], [10.116, 7.308, 21.624], [4.865, 7.312, 21.604], [1.628, 3.082, 16.653], [4.026, 3.189, 17.82], [8.707, 5.563, 22.108], [9.192, 7.287, 17.959], [8.706, 2.063, 22.108], [0.874, 7.308, 23.203], [7.592, 7.315, 21.813], [6.115, 0.316, 23.196], [4.824, 9.065, 23.56], [7.656, 4.263, 14.887], [0.876, 3.807, 23.203], [2.336, 0.308, 21.802], [4.864, 3.811, 21.608], [3.626, 0.388, 17.806], [6.645, 4.129, 18.687], [4.107, 5.578, 19.861], [6.116, 3.814, 23.195], [9.154, 3.775, 17.926], [8.756, 0.276, 18.07], [7.264, 5.565, 23.625], [3.637, 9.125, 19.95], [2.338, 3.811, 21.806], [10.079, 9.064, 23.58], [7.756, 8.837, 18.356], [6.154, 1.877, 19.523], [2.026, 2.057, 23.62], [0.96, 5.492, 19.408], [6.116, 7.315, 23.193], [9.069, 9.049, 19.981], [3.931, 7.818, 17.624], [4.8, 7.454, 19.384], [7.927, 5.511, 18.101], [1.129, 5.886, 16.177], [3.456, 2.06, 22.088], [7.267, 2.067, 23.63], [7.588, 0.317, 21.814], [4.901, 3.7, 19.474], [7.264, 9.066, 23.626], [3.454, 5.562, 22.088], [4.911, 0.312, 19.434], [2.336, 7.31, 21.801], [8.706, 9.066, 22.107], [1.013, 8.727, 19.054], [3.604, 1.997, 19.995], [8.923, 5.554, 19.996], [4.863, 0.313, 21.607], [10.084, 2.057, 23.577], [10.114, 0.304, 21.621], [10.438, 7.163, 19.578], [7.6, 2.134, 18.129], [2.602, 1.443, 14.287], [0.959, 2.244, 19.601], [10.181, 7.574, 15.58], [2.145, 4.59, 15.744], [3.236, 9.516, 14.055], [7.088, 6.015, 12.036], [3.858, 4.737, 15.573], [0.116, 1.572, 15.219], [7.229, 5.994, 13.739], [5.452, 10.033, 14.928], [8.049, 0.374, 15.01], [4.791, 2.334, 15.657], [8.223, 10.241, 12.76], [3.999, 0.761, 12.298], [5.173, 6.797, 15.451], [7.219, 2.935, 16.277], [0.214, 6.159, 13.199], [7.294, 8.771, 16.404]]}, "run_times": ["melt and quench of 2 cells with the learned potential PET-MAD, 64 runs (162 atoms): 2,434 to 6,188 s each on 4 vCPUs (AMD EPYC, Intel Xeon).", "r²SCAN relaxation, 128 runs (162 atoms): 106 to 1,242 s each on 16 vCPUs (AMD EPYC, Intel Xeon).", "HSE06 single point, 4 runs (162 atoms): 413 to 866 s each on 16 vCPUs (AMD EPYC, Intel Xeon)."]}